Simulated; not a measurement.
{"formula": "K2Ba2NpO6", "space_group": "C2/m", "property": "refractive index and optical absorption", "method": {"name": "r²SCAN by independent particles, moved to HSE06's gap, without excitons, local fields, phonons or spin–orbit coupling", "program": "dft", "known_error": "We have no test on magnets, and in our tests on 54 other crystals with direct gaps over 1.2 eV, it missed the refractive index measured below the gap by 3% on average."}, "notes": ["In a magnet one shift for all transitions is crude, and those within an ion's own shell, which colour many such crystals, are missing. With Np, spin–orbit coupling could lower the edge by anything from almost nothing to about 1.2 eV, and no value from this spectrum is corrected for that. If p, d or f levels of Np form a band edge, spin–orbit coupling mixes them, which can brighten a weak or forbidden transition, though not one that parity forbids. r²SCAN misplaces the f levels of Np, so the transitions from or to them are unreliable.", "Spin–orbit coupling, which is left out, splits a partly filled f shell, and may change the gap and this spectrum markedly.", "The onsets share the error of HSE06's gap. We have no test on such magnets, and in our tests on four magnetic dioxides of actinides HSE06 missed the measured gap by 0.3 eV on average.", "Coordinates of k are in the reciprocal axes of the conventional cell.", "The remaining notes are on the crystal's structure and ground state.", "A partly filled 5f shell has several states in r²SCAN, and a calculation can end in one that is up to 0.1 eV per atom above the lowest, with another gap and another ranking of the magnetic orders.", "The ground state's moments on neptunium are the spins alone, without the orbital moments that spin–orbit coupling brings. The real moments on neptunium, and their order, may be quite different, or they may vanish.", "r²SCAN puts the filled 5f levels of neptunium too high and the empty ones too low, so the real gap may be much wider than r²SCAN's, as it was by 1.5 to 2 eV in our tests of three dioxides.", "With spin–orbit coupling a gap in r²SCAN is usually too narrow, so it needn't be nearer the real one than the gap without.", "r²SCAN can choose the wrong magnetic order, or give one to a crystal that really has none."], "caution": "The crystal's structure or ground state is in some doubt; see the notes after the results.", "structure": {"cell": {"a": 6.674, "b": 11.093, "c": 6.562, "beta": 106.12}, "sites": [["K", "4g", 0, 0.1551, 0], ["Ba", "4h", 0, 0.3385, 0.5], ["Np", "2c", 0, 0, 0.5], ["O", "4i", 0.1998, 0, 0.3098], ["O", "8j", 0.1802, 0.1392, 0.6761]], "relaxed_in": "r²SCAN", "starting_structure": "a calculated one from the Alexandria database"}, "values": {"refractive_index_at_long_wavelengths": 1.76, "electronic_permittivity": 3.1, "refractive_index_at_589_nm": 1.79, "refractive_index_at_589_nm_by_polarisation": {"perpendicular to the ab plane": 1.73, "along a": 1.81, "along b": 1.84}, "birefringence_at_long_wavelengths": 0.1, "birefringence_at_589_nm": 0.109, "abbe_number": 35, "onset_of_direct_absorption_at_1_per_μm_eV": 5.18, "onset_above_band_gap_eV": 1.02, "onset_of_direct_absorption_at_10_per_μm_eV": 5.25, "direct_absorption_at_589_nm_per_μm": 0, "efficiency_of_an_ideal_solar_cell_0.5_μm_thick_by_direct_absorption_percent": 0.0}, "ground_state": {"method": "r²SCAN", "program": "dft", "energy_above_hull_meV_per_atom": 46, "magnetic_order": "ferromagnetic", "kind_of_order_is_decided_in_this_method": false}, "notes_on_the_results": {"notes": ["Every transition is moved up by 1.95 eV, which makes the least direct gap 4.15 eV, as in HSE06. That is also its band gap.", "The transition across r²SCAN's least direct gap, at the zone-boundary point k = (0, 1, 0), is forbidden or nearly so: its Kane energy 2|p|²/m is under 0.01 eV. The first transition at that point whose mean Kane energy is 1 eV or more lies 3.03 eV higher.", "Direct absorption that is under 1 per μm, but can still matter in a thick piece, begins at the least direct gap of 4.15 eV.", "The polarisations' onsets lie close together: their spread, from where one reaches 1 per μm to where all do, is 0.04 eV.", "Up to 11 eV, the mean ε₂, smoothed by 0.1 eV, has peaks of 2.9 at 5.8 eV, 4.0 at 7.8 eV and 2.3 at 8.9 eV.", "The remaining notes are on the crystal's structure and ground state.", "The magnetic order is undecided, since the lowest states are too close to rank with confidence."]}, "run_times": {"this_property": ["HSE06 single point with band energies, 2 runs (11 atoms, 30 k-points, bands at 4 k-points, spin-polarised): 2.1 to 2.7 min each on 16 vCPUs (Intel Xeon).", "PBEsol+U single point, 2 runs (11 atoms, 18 k-points, spin-polarised): 7 to 13 s each on 4 vCPUs (Intel Xeon).", "PBEsol+U search for the lowest filling of the orbitals (11 atoms, 18 k-points, spin-polarised, light settings): 76 s on 4 vCPUs (Intel Xeon).", "r²SCAN single point with independent-particle optics, 2 runs (11 atoms, 192 k-points, spin-polarised): 29 s (1 k-point for the optics, 41 empty bands) and 6.7 min (67 empty bands, k·p interpolation between the k-points) on 16 vCPUs.", "Together these used 3.3 vCPU-hours."]}}